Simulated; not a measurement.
{"formula": "EuAg2", "space_group": "Imma", "property": "plasma frequency and Fermi velocity", "method": {"name": "r²SCAN", "program": "The DFT code and BoltzTraP2 26.3.1", "known_error": "In our tests on 28 metals, its plasma frequencies missed the measured ones by 13% in the median and were mostly too high, most of all in the magnets Fe and FeSn, at 1.7 and 2.6 times the measured."}, "notes": ["BoltzTraP2 interpolated the bands from 698 irreducible k-points. The sums over the Fermi surface are at 300 K, without spin–orbit coupling. The plasma frequency is Drude's, unscreened. All electrons are taken to have one mean free path λ, which isn't calculated. Correlations that make electrons heavier are left out.", "These are the figures of the magnetic order that is given, and can change much with that order.", "The remaining notes are on the crystal's structure and ground state.", "r²SCAN puts Eu's filled 4f levels too high, which narrows the gap of a compound of divalent Eu or closes it, and its volume can be 5% too small.", "r²SCAN can choose the wrong magnetic order in a metal."], "caution": "The crystal's structure or ground state is in some doubt; see the notes after the results.", "structure": {"cell": {"a": 4.772, "b": 7.439, "c": 8.188}, "sites": [["Eu", "4e", 0, 0.25, 0.0437], ["Ag", "8h", 0, 0.0521, 0.6633]], "relaxed_in": "r²SCAN", "starting_structure": "a measured one from the Crystallography Open Database"}, "values": {"plasma_frequency_eV": 3.92, "rms_fermi_velocity_1e5_m_per_s": 5.7, "resistivity_times_mean_free_path_1e-16_ohm_m2": 19.5, "lowest_plasma_frequency_eV": 3.59, "highest_plasma_frequency_eV": 4.42, "resistivity_times_mean_free_path_along_best_axis_1e-16_ohm_m2": 15.5, "resistivity_times_mean_free_path_along_worst_axis_1e-16_ohm_m2": 24.2, "spin_polarisation_of_current_percent": -8}, "ground_state": {"method": "r²SCAN", "program": "dft", "energy_above_hull_meV_per_atom": 0, "magnetic_order": "ferromagnetic", "kind_of_order_is_decided_in_this_method": false}, "notes_on_the_results": {"notes": ["The plasma frequency is 4.42 eV along a, 3.70 along c and 3.59 along b, with a root mean square of 3.92.", "The resistivity times λ is 15.5 × 10⁻¹⁶ Ω m² along a, 20.9 along c and 24.2 along b, with a harmonic mean of 19.5.", "The mean plasma frequency is 2.66 eV for the majority spin and 2.88 eV for the minority spin, which add in squares. In these sums the two spins have 0.29 and 0.15 states per eV and atom, with root-mean-square velocities of 4.77 and 7.14 × 10⁵ m/s. With one relaxation time, the current's spin polarisation is 8%, in favour of the minority spin.", "The remaining notes are on the crystal's structure and ground state.", "Learned potentials relaxed some other structures of this formula and put them higher, and DFT didn't calculate them, so one may still be lower.", "The magnetic order is undecided, since the lowest states are too close to rank with confidence."]}, "run_times": {"this_property": ["r²SCAN single point with band energies, 6 runs (6 atoms, 768 k-points, spin-polarised): from 17 s (bands at 106 k-points) to 28 s (bands at 320 k-points) on 16 vCPUs (AMD EPYC), summing to 2.4 min.", "BoltzTraP2, band interpolation and Boltzmann transport, 3 runs (6 atoms, 22 bands): from 17 s (106 irreducible k-points) to 44 s (698 irreducible k-points) on 4 vCPUs (AMD EPYC), summing to 79 s.", "Together these used 44 vCPU-minutes."]}}